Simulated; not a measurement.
{"formula": "FeNi5Pt2", "space_group": "I4/mmm", "property": "optical response and colour of a metal", "method": {"name": "r²SCAN", "program": "dft", "known_error": "In our tests on 21 metals, its reflectance near 633 nm missed the measured one by 4 percentage points in the median, but by 19 to 28 in copper, TiN and AuAl₂, and in an earlier test by 38 in VN."}, "notes": ["The spectrum is that of independent particles, without local fields or spin–orbit coupling. The free electrons' damping isn't calculated, but taken as 0.1 eV. The transitions between bands are smeared by 0.1 eV, and their lifetimes, which would smooth peaks and dips, are left out.", "A reflectance is a flat surface's at normal incidence, and the colour is that of its mirror reflection in daylight. They and ε are means over polarisations. The film is free-standing and has that mean ε, and the sunlight is AM1.5G. The sphere is far smaller than the wavelength, and a value for a range is a mean over photon energy.", "These are the figures of the magnetic order that is given, and can change much with that order. The plasma energy and colour can be far off if the moments are false.", "The lowest plasmon is taken as the first energy at which ε₁ rises through zero with an ε₂ under 2, or under 5 if that zero is sharp.", "The remaining notes are on the crystal's structure and ground state.", "r²SCAN puts the magnetic metals Cr, Fe and Co too low in energy beside many of their compounds, so one that has been made can seem unstable, most of all where that element is among its competing phases.", "r²SCAN can give a metal moments that are too large, or that the real one lacks, and can choose the wrong order."], "caution": "The crystal's structure or ground state is in some doubt; see the notes after the results.", "values": {"unscreened_plasma_energy_of_free_electrons_eV": 5.81, "least_unscreened_plasma_energy_over_polarisations_eV": 5.06, "polarisation_of_plasmon_and_onset": "across c", "lowest_plasmon_eV": null, "interband_onset_eV": null, "reflectance_percent": {"450 nm": 65, "550 nm": 70, "633 nm": 71, "650 nm": 71}, "permittivity_at_633_nm": {"ε1": -17, "ε2": 28}, "interband_ε2": {"0.5 eV": 98, "0.75 eV": 71, "1 eV": 50, "1.25 eV": 41, "1.5 eV": 35, "2 eV": 26, "3 eV": 12, "5 eV": 5.4}, "plasmonic_quality_−ε1/ε2_at_633_nm": 0.6, "colour_CIELAB": {"L*": 87, "a*": -1, "b*": 4, "C*": 4}, "sunlight_absorbed_by_an_opaque_piece_percent": 28, "daylight_through_a_10_nm_film_percent": 17, "width_of_hyperbolic_range_eV": 0.0, "absorption_of_a_small_sphere_in_water_um2_per_um3": {"400 to 700 nm": 13, "700 to 1350 nm": 3.1}, "mean_interband_ε2_from_800_to_2500_nm": 55}, "structure": {"cell": {"a": 3.71, "c": 14.017}, "sites": [["Fe", "2a", 0, 0, 0], ["Ni", "2b", 0, 0, 0.5], ["Ni", "8g", 0, 0.5, 0.116], ["Pt", "4e", 0, 0, 0.2535]], "relaxed_in": "r²SCAN", "starting_structure": "a calculated one from the Alexandria database"}, "ground_state": {"method": "r²SCAN", "program": "dft", "energy_above_hull_meV_per_atom": 65, "magnetic_order": "ferromagnetic"}, "notes_on_the_results": {"notes": ["The free electrons' plasma energy is 5.81 eV (6.1 across c and 5.1 along c). The plasmon is given for light polarised across c, where the crystal conducts best. That polarisation's ε₁ first rises through zero at 9.59 eV, but with an ε₂ of 2.5 that is too damped to count as a plasmon. With such a loss a zero counts only if its width is under a fifth of its energy, and this one's width is 5.27 eV. That polarisation has no plasmon up to 24 eV.", "For light polarised across c, the ε₂ of the transitions between bands is already over 1 at 0.3 eV, the lowest energy that is looked at, so no onset is given.", "The absorption of a small sphere of it in water has no strong, clear peak between 0.5 and 5 eV, but rises to 93 μm² per μm³ by 5 eV. The sphere's plasmon needs ε₁ near −3.5 and a small ε₂.", "The remaining notes are on the crystal's structure and ground state.", "Another structure of this formula, one from Alexandria in space group Pbam, lies 63 meV per atom below the crystal."]}, "run_times": {"this_property": ["r²SCAN single point with independent-particle optics (8 atoms, 1,125 k-points, 149 bands, k·p interpolation between the k-points, spin-polarised): 4.6 min on 4 vCPUs (Intel Xeon)."]}}